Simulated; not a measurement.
{"formula": "Ru2VGe", "space_group": "Fm-3m", "property": "relaxed structure and ground state", "method": {"name": "PBE", "program": "dft", "in_general": "The crystal is relaxed with density functional theory in a plane-wave PAW code, using PBE, a GGA functional, with spin. DFT starts from a learned potential's guess (PET-MAD or PET-OMat) where that lies near the starting structure, and from the starting structure too where the guess goes far. A few collinear magnetic orders are tried wherever a moment survives, and the relaxation keeps the starting symmetry unless such an order lowers it. All this is at 0 K, for perfectly ordered crystals, without zero-point energy, spin–orbit coupling, a Hubbard U or long-range dispersion forces."}, "caution": "Some of these results are doubtful; see the notes after them.", "structure": {"cell": {"a": 6.025}, "sites": [["Ru", "8c", 0.25, 0.25, 0.25], ["V", "4a", 0, 0, 0], ["Ge", "4b", 0.5, 0.5, 0.5]], "relaxed_in": "PBE", "starting_structure": "a calculated one from the Materials Project", "before_relaxation": {"space_group": "Fm-3m", "cell": {"a": 5.99}, "sites": [["Ru", "8c", 0.25, 0.25, 0.25], ["V", "4a", 0, 0, 0], ["Ge", "4b", 0.5, 0.5, 0.5]]}}, "values": {"volume_Å3_per_atom": 13.67, "density_g_per_cm3": 9.89, "formation_energy_eV_per_atom": -0.343, "band_gap_eV": 0.0, "magnetic_order": "ferromagnetic", "net_spin_moment_μB_per_formula_unit": 1.0, "largest_atomic_spin_moment_μB": 0.97}, "notes_on_the_results": {"notes": ["Relaxed Ru₂VGe: space group Fm-3m, 4 atoms in the primitive cell, 13.67 Å³ per atom, 9.89 g/cm³", "Neighbours: Ru has 4 V at 2.61 Å, 4 Ge at 2.61 Å and 6 Ru at 3.01 Å. V has 8 Ru at 2.61 Å and 6 Ge at 3.01 Å. Ge has 8 Ru at 2.61 Å and 6 V at 3.01 Å.", "Formation energy: −0.343 eV per atom, from hcp Ru (space group P6_3/mmc), bcc V (space group Im-3m) and Ge (space group Fd-3m).", "Magnetism: undecided, since the lowest states are too close to rank with confidence. One has opposed spins and no net moment, and the results here are for another, which is ferromagnetic, with a net moment of 1.00 μB per formula unit (μ₀M = 0.213 T). The moments within atomic spheres, whose radii are about 0.4 of each atom's shortest bond and so grow with it, are Ru −0.05, V 0.97 μB.", "This is the lowest state found from six collinear starts. On the structure relaxed from parallel spins, rougher runs with fewer k-points give the states these energies in meV per V, by the share of V–V pairs that are opposed: parallel, 0; 2/3 at 4.26 Å and none at 6.03 Å, +0.3; 1/4 at 4.26 Å and half at 6.03 Å, +12.2; 2/3 at 4.26 Å and 1/3 at 6.03 Å, +19.2. With each relaxed and with the full k-points, the best other state lies 1.3 meV per V higher. The list leaves out further states, from +26 up.", "Band gap (PBE): none, so it is a metal. The density of states at the Fermi level, averaged over about 0.1 eV, is 0.71 per eV per atom. Its spin polarisation is 99%, in favour of the majority spin. It is on the verge of being a half-metal, and isn't counted as one: the minority spin has a gap of 0.09 eV, with the Fermi level within 0.05 eV of its lower edge."]}, "run_times": {"this_calculation": ["The learned potential PET-OMat, first guess at the structure, which DFT may not use (4 atoms): 8 s on 4 vCPUs (Intel Xeon).", "PBE single point, 7 runs: from 3 s (4 atoms, 6×6×6 k-mesh, spin-polarised) to 10 s (16 atoms, 128 k-points, spin-polarised, light settings) on 4 vCPUs (AMD EPYC), summing to 39 s.", "PBE single point (8 atoms, 2,048 k-points, spin-polarised): 12 s on 16 vCPUs (Intel Xeon).", "PBE relaxation, 2 runs (4 atoms, spin-polarised, 4 steps): 5 s (9×9×9 k-mesh) and 12 s (16×16×16 k-mesh) on 4 vCPUs (AMD EPYC).", "PBE relaxation (8 atoms, 2,048 k-points, spin-polarised, 4 steps): 32 s on 16 vCPUs (Intel Xeon).", "PBE single point with band energies, 3 runs (4 atoms, 16×16×16 k-mesh, spin-polarised): from 6 s (bands at 5 k-points) to 8 s (bands at 145 k-points) on 4 vCPUs (AMD EPYC), summing to 21 s.", "Together these used 17 vCPU-minutes."]}}